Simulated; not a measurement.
{"formula": "KRaUO4", "space_group": "I4mm", "property": "refractive index and optical absorption", "method": {"name": "r²SCAN+U by independent particles, moved to HSE06's gap, without excitons, local fields, phonons or spin–orbit coupling", "program": "dft", "known_error": "We have no test on magnets, and in our tests on 54 other crystals with direct gaps over 1.2 eV, it missed the refractive index measured below the gap by 3% on average."}, "notes": ["In a magnet one shift for all transitions is crude, and those within an ion's own shell, which colour many such crystals, are missing. With uranium, spin–orbit coupling could lower the edge by anything from almost nothing to about 1.2 eV, and no value from this spectrum is corrected for that. If p, d or f levels of uranium form a band edge, spin–orbit coupling mixes them, which can brighten a weak or forbidden transition, though not one that parity forbids. r²SCAN+U misplaces the f levels of uranium, so the transitions from or to them are unreliable.", "Spin–orbit coupling, which is left out, splits a partly filled f shell, and may change the gap and this spectrum markedly.", "The onsets share the error of HSE06's gap. We have no test on such magnets, and in our tests on four magnetic dioxides of actinides HSE06 missed the measured gap by 0.3 eV on average.", "The remaining notes are on the crystal's structure and ground state.", "Nearly all the compounds of Ra from which the hull is built are copies of like elements' compounds, so a missing competing phase is likelier than usual.", "The ground state's moments on uranium are the spins alone, without the orbital moments that spin–orbit coupling brings. The real moments on uranium, and their order, may be quite different, or they may vanish.", "In our tests on UO₂, CeO₂ and CeF₃, the gap in r²SCAN+U was about 1 to 3 eV too narrow (against the measured gaps in Chen and Kaltsoyannis, J. Phys. Chem. C 126, 11426, 2022; Lukens et al., Chemical Science, 2023; and Itoh et al., Journal of Luminescence, 2009).", "With spin–orbit coupling a gap in r²SCAN+U is usually too narrow, so it needn't be nearer the real one than the gap without.", "r²SCAN+U can choose the wrong magnetic order, or give one to a crystal that really has none."], "structure": {"cell": {"a": 4.407, "c": 13.599}, "sites": [["K", "2a", 0, 0, 0], ["Ra", "2a", 0, 0, 0.2983], ["U", "2a", 0, 0, 0.6433], ["O", "2a", 0, 0, 0.4937], ["O", "2a", 0, 0, 0.7971], ["O", "4b", 0, 0.5, 0.1523]], "relaxed_in": "r²SCAN+U (U = 1 eV on uranium)", "starting_structure": "a guess, made by putting other elements into another crystal's structure, with its cell estimated from like compounds, by learned potentials and a fit to DFT's volumes"}, "values": {"refractive_index_at_long_wavelengths": 1.89, "electronic_permittivity": 3.57, "refractive_index_at_589_nm": 1.92, "refractive_index_at_589_nm_by_polarisation": {"across c": 1.9, "along c": 1.97}, "birefringence_at_long_wavelengths": 0.069, "birefringence_at_589_nm": 0.071, "abbe_number": 37, "onset_of_direct_absorption_at_1_per_μm_eV": 5.3, "onset_above_band_gap_eV": 1.61, "onset_of_direct_absorption_at_10_per_μm_eV": 5.6, "direct_absorption_at_589_nm_per_μm": 0, "efficiency_of_an_ideal_solar_cell_0.5_μm_thick_by_direct_absorption_percent": 0.0}, "ground_state": {"method": "r²SCAN+U", "program": "dft", "energy_above_hull_meV_per_atom": 0, "magnetic_order": "antiferromagnetic"}, "notes_on_the_results": {"notes": ["Every transition is moved up by 1.30 eV, which makes the least direct gap 3.72 eV, as in HSE06. The band gap in HSE06 is 3.69 eV, and without phonons nothing is absorbed between the two.", "The transition across r²SCAN+U's least direct gap is forbidden or nearly so: its Kane energy 2|p|²/m is under 0.01 eV. The first transition at that point whose mean Kane energy is 1 eV or more lies 1.95 eV higher.", "Direct absorption that is under 1 per μm, but can still matter in a thick piece, begins at the least direct gap of 3.72 eV.", "The polarisations' onsets lie close together: their spread, from where one reaches 1 per μm to where all do, is 0.01 eV.", "Up to 11 eV, the mean ε₂, smoothed by 0.1 eV, has peaks of 2.7 at 6.1 eV, 3.3 at 7.1 eV, 5.2 at 8.1 eV and 3.9 at 10.4 eV."]}, "run_times": {"this_property": ["HSE06 single point with band energies, 2 runs (14 atoms, 36 k-points, bands at 3 k-points, spin-polarised): 2.8 to 3.6 min each on 32 vCPUs.", "PBEsol+U single point, 2 runs (14 atoms, 3×3×3 k-mesh, spin-polarised): 42 to 46 s each on 4 vCPUs (Intel Xeon).", "PBEsol+U search for the lowest filling of the orbitals (14 atoms, 3×3×3 k-mesh, spin-polarised, light settings): 30 s on 4 vCPUs (Intel Xeon).", "r²SCAN+U single point with independent-particle optics, 2 runs (14 atoms, 144 k-points, spin-polarised): 51 s (1 k-point for the optics, 57 empty bands) and 19 min (86 empty bands, k·p interpolation between the k-points) on 16 vCPUs (Intel Xeon).", "Together these used 8.7 vCPU-hours."]}}